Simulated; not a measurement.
{"formula": "V3Ga", "space_group": "Pm-3n", "property": "sound speeds, the Debye temperature, and rough estimates of the thermal conductivity", "method": {"name": "Christoffel's equation for sound, starting from the crystal as relaxed in PBEsol", "program": "dft", "run_in": "PBEsol", "by_quantity": ["Debye temperature, longitudinal speed of sound, transverse speed of sound: PBEsol, from the elastic constants"], "in_general": "The elastic constants, from strained cells in the ground state's own method, give the speeds and the Debye temperature. Cahill's model gives the conductivity of a glass, and Slack's formula a rough one for the crystal, with no scattering calculated and the anharmonicity guessed from Poisson's ratio. In our test on 51 measured crystals, with r²SCAN's elastic constants, Slack's was typically off by a factor of 2.6, either way. The ground state's own program gives the stresses. Our own scripts fit the elastic constants to them, and apply the published formulas."}, "values": {"longitudinal_sound_speed_of_a_polycrystal_in_km/s": 5.5, "shear_sound_speed_of_a_polycrystal_in_km/s": 1.68, "Debye_mean_of_the_sound_speeds_in_km/s": 1.92, "highest_sound_speed_in_any_direction_in_km/s": 5.51, "lowest_sound_speed_in_any_direction_in_km/s": 1.67, "acoustic_impedance_of_a_polycrystal_in_MRayl": 38.6, "Debye_temperature_from_the_elastic_constants_in_K": 242, "least_lattice_thermal_conductivity_at_300_K_by_Cahill's_model_in_W/(m_K)": 0.77, "lattice_thermal_conductivity_at_300_K_by_Slack's_formula_in_W/(m_K)": null}, "structure": {"cell": {"a": 4.722}, "sites": [["V", "6c", 0.25, 0, 0.5], ["Ga", "2a", 0, 0, 0]], "relaxed_in": "PBEsol", "starting_structure": "a calculated one from the Materials Project"}, "notes_on_the_results": {"notes": ["Sound, from the elastic constants by the DFT code's PBEsol: in a polycrystal 5.50 km/s lengthwise and 1.68 in shear, from a bulk modulus of 186 GPa, a shear modulus of 19.8 GPa and a density of 7.02 g/cm³. Its acoustic impedance is 38.6 MRayl.", "The three waves' speeds in km/s are 5.51, 1.67 and 1.67 along a. Over all directions they range from 1.67 to 5.51.", "Debye temperature: 242 K, from a mean speed of 1.92 km/s, which is over the single crystal's directions and weights the slowest waves most.", "Cahill's model gives 0.77 W/(m K) at 300 K for the conductivity that its lattice would have as a glass, which is roughly the least that it could have.", "In PBEsol it is a metal, whose electrons carry and scatter heat, so Slack's estimate is left out."]}, "run_times": {"this_calculation": ["PBEsol relaxation in a fixed cell for the elastic constants, 4 runs (8 atoms, 14×14×14 k-mesh, spin-polarised): from 10 s (1 step) to 4.6 min (6 steps) on 16 vCPUs, summing to 8.5 min."]}}